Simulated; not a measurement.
{"formula": "BaCe2FeS5", "space_group": "I4/mcm", "property": "effective masses", "method": {"name": "r²SCAN without spin–orbit coupling or phonons, as the bare bands' conductivity masses, averaged over each edge's carriers at 300 K", "program": "The DFT code and BoltzTraP2 26.3.1"}, "notes": ["A carrier's mass is the harmonic mean over directions.", "The distance to the next band is the least at one k-point, among the states within 0.1 eV of the edge.", "The masses are averaged over magnetic domains.", "A density-of-states mass is that of one band with both spins which would hold as many carriers.", "The moments are held in their order, which a real crystal may have lost at 300 K. Another order, even of nearly the same energy, can halve or double a heavy mass.", "Values are capped at 50 mₑ. A heavier mass is only rough, and the interpolation's noise can make it far too light.", "Coordinates of k are in the reciprocal axes of the conventional cell.", "The remaining notes are on the crystal's structure and ground state.", "r²SCAN leaves the 4f electron of trivalent Ce at the Fermi level, which can make an insulator a metal. A partly filled 4f shell has several states in r²SCAN, and a calculation can end in one that is up to 0.1 eV per atom above the lowest.", "Beside the open 4f shell of trivalent Ce, Eu or Yb, the gap in r²SCAN usually opens at the 4f levels, and was 4 to 8 times too narrow in our tests on five oxides.", "r²SCAN can choose the wrong magnetic order, or give one to a crystal that really has none."], "caution": "Some of these results are doubtful; see the notes after them.", "values": {"electron_mass_mₑ": 4.8, "electron_masses_by_direction_mₑ": {"in the ab plane": 12, "along c": 2.2}, "electron_density_of_states_mass_mₑ": 5.8, "effective_density_of_conduction_states_at_300_K_per_cm3": 3.5e+20, "conduction_bottom_at": "zone-boundary point k = (0, 0, 1)", "distance_to_the_next_conduction_band_of_its_spin_eV": 0.02, "distance_to_the_conduction_bottom_of_the_other_spin_eV": 0.19, "hole_mass_mₑ": "over 50", "hole_masses_by_direction_mₑ": {"in the ab plane": "over 50", "along c": "over 50"}, "hole_density_of_states_mass_mₑ": 16, "effective_density_of_valence_states_at_300_K_per_cm3": 1.7e+21, "valence_top_at": "near k = (0.08, 0.08, 0)", "distance_to_the_next_valence_band_of_its_spin_eV": 0.0, "distance_to_the_valence_top_of_the_other_spin_eV": 0.11}, "structure": {"cell": {"a": 7.925, "c": 13.558}, "sites": [["Ba", "4a", 0, 0, 0.25], ["Ce", "8h", 0.1622, 0.6622, 0], ["Fe", "4b", 0, 0.5, 0.25], ["S", "4c", 0, 0, 0], ["S", "16l", 0.149, 0.649, 0.3638]], "relaxed_in": "r²SCAN", "starting_structure": "a calculated one from the Materials Project"}, "ground_state": {"method": "r²SCAN", "program": "dft", "energy_above_hull_meV_per_atom": 6, "magnetic_order": "ferromagnetic", "kind_of_order_is_decided_in_this_method": false}, "notes_on_the_results": {"notes": ["Holes, whose edge lies at a point near k = (0.08, 0.08, 0): 75 mₑ in the ab plane and 330 along c, with a harmonic mean of 100. Their density-of-states mass, that of one band with both spins which would hold as many carriers as all their valleys do, is 16.3 mₑ. At the edge's own wavevector, the next band of its spin lies 0.02 eV lower. Among the states within 0.1 eV of the edge, that vertical distance falls to zero. The other spin's edge lies about 0.11 eV lower.", "HSE06 puts the valence top in the other spin, so the holes' masses may differ from these.", "HSE06 puts the conduction bottom in the other spin, so the electrons' masses may differ from these.", "The gap of these bands, 0.35 eV, is well under HSE06's, 1.99, but HSE06 can overstate the gaps of such compounds, so either may be the nearer.", "The real crystal may be a metal, without these band edges.", "The conduction band may be cerium's 4f, which r²SCAN misplaces.", "The remaining notes are on the crystal's structure and ground state.", "The magnetic order is undecided, since an order that lay near or below parallel spins in rougher runs has no final run on this structure.", "A distortion to a lower symmetry shifts atoms by up to 0.05 Å, which is averaged out in the structure that is given."], "on_the_method": {"known_error": "We have no test on magnets or on bands as narrow as its electrons' and holes', whose masses depend strongly on the functional, and whose real carriers often hop as small polarons."}}, "run_times": {"this_property": ["r²SCAN single point with band energies, 7 runs (18 atoms, 128 k-points, spin-polarised): from 10 min (bands at 1 k-point) to 15 min (bands at 39 k-points) on 16 vCPUs (AMD EPYC), summing to 96 min.", "BoltzTraP2, band interpolation and Boltzmann transport (18 atoms, 14 bands, 663 irreducible k-points): 37 s on 4 vCPUs (Intel Xeon).", "Together these used 26 vCPU-hours."]}}